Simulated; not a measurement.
{"formula": "HfCo3Al2", "space_group": "P-3m1", "property": "electric field gradients and quadrupole couplings", "method": {"name": "r²SCAN", "program": "dft", "known_error": "In our tests on 74 crystals, none a known magnet or with a U, 83 quadrupole couplings lay typically 10% from the measured ones, but small ones can be far off, and in four salts with nearly degenerate d orbitals Fe's Mössbauer splittings were mostly 1.6 to 3 times too large."}, "notes": ["The gradients are for atoms at rest. Vzz is the tensor's principal value of largest size. A coupling is the size of eQVzz/h, for the isotope's tabulated quadrupole moment Q (Stone, IAEA, INDC(NDS)-0833, 2021). A site's number counts its element's sites in the structure's order.", "Spin–orbit coupling is left out, which can move the gradients at and beside Hf. In our tests it moved some heavy elements' by next to nothing, and Bi's in Bi₂Se₃ by over half.", "The gradients are those of the magnetic state, whose order, uneven filling of the orbitals or slight distortion can give a site a gradient or an asymmetry that the structure's symmetry forbids. Where it makes a site's atoms differ, the largest is given. An NQR line leaves out the hyperfine field of that order, which would split it.", "The remaining notes are on the crystal's structure and ground state.", "r²SCAN puts the magnetic metals Cr, Fe and Co too low in energy beside many of their compounds, so one that has been made can seem unstable, most of all where that element is among its competing phases.", "r²SCAN can give a metal moments that are too large, or that the real one lacks, and can choose the wrong order."], "caution": "Some of these results are doubtful; see the notes after them.", "structure": {"cell": {"a": 4.181, "c": 10.267}, "sites": [["Hf", "2d", "1/3", "2/3", 0.1707], ["Co", "2c", 0, 0, 0.2593], ["Co", "2d", "1/3", "2/3", 0.4214], ["Co", "2d", "1/3", "2/3", 0.9154], ["Al", "1a", 0, 0, 0], ["Al", "1b", 0, 0, 0.5], ["Al", "2d", "1/3", "2/3", 0.659]], "relaxed_in": "r²SCAN", "starting_structure": "a calculated one from the Alexandria database"}, "values": {"sites": {"Hf": {"Vzz_1e21_V_per_m2": 2.12, "asymmetry": 0.98, "isotope": "177Hf", "quadrupole_coupling_size_MHz": 172, "highest_NQR_line_MHz": 33.1}, "Co1": {"Vzz_1e21_V_per_m2": -0.44, "asymmetry": 0.3, "isotope": "59Co", "quadrupole_coupling_size_MHz": 4.42, "highest_NQR_line_MHz": 0.938}, "Co2": {"Vzz_1e21_V_per_m2": 1.01, "asymmetry": 0.23, "isotope": "59Co", "quadrupole_coupling_size_MHz": 10.3, "highest_NQR_line_MHz": 2.19}, "Co3": {"Vzz_1e21_V_per_m2": 0.54, "asymmetry": 0.57, "isotope": "59Co", "quadrupole_coupling_size_MHz": 5.47, "highest_NQR_line_MHz": 1.13}, "Al1": {"Vzz_1e21_V_per_m2": 0.59, "asymmetry": 0.13, "Vzz_axis": "towards a neighbouring Co", "isotope": "27Al", "quadrupole_coupling_size_MHz": 2.08, "highest_NQR_line_MHz": 0.622}, "Al2": {"Vzz_1e21_V_per_m2": -0.19, "asymmetry": 0.59, "Vzz_axis": "towards a neighbouring Co", "isotope": "27Al", "quadrupole_coupling_size_MHz": 0.656, "highest_NQR_line_MHz": 0.186}, "Al3": {"Vzz_1e21_V_per_m2": -0.2, "asymmetry": 0.42, "Vzz_axis": "towards a neighbouring Co", "isotope": "27Al", "quadrupole_coupling_size_MHz": 0.702, "highest_NQR_line_MHz": 0.204}}}, "ground_state": {"method": "r²SCAN", "program": "dft", "energy_above_hull_meV_per_atom": 40, "magnetic_order": "antiferromagnetic"}, "notes_on_the_results": {"notes": ["By Löwdin's projections, Al1's p orbital along the axis of Vzz holds 0.87 electrons, and the two across it 0.89 each on average; Al2's p orbital along the axis of Vzz holds 0.80 electrons, and the two across it 0.81 each on average; Al3's p orbital along the axis of Vzz holds 0.87 electrons, and the two across it 0.84 each on average. These counts move charge from anions to cations, so they compare only between sites with like neighbours, and to about 0.03 electron. In our tests an imbalance of under 0.2 electron followed the gradient poorly.", "At Hf, Co1, Co2 and Co3, a coarser mesh of k-points may change the gradient by up to a quarter, or by 0.04 × 10²¹ V/m² where it is small.", "Where the asymmetry is near 1, Vzz's sign and axis say little.", "The remaining notes are on the crystal's structure and ground state.", "In its magnetic order, a distortion strains the crystal by up to 2.0% and shifts atoms by up to 0.02 Å, which is averaged out in the structure that is given."]}, "run_times": {"this_property": ["r²SCAN single point with electric field gradients, 2 runs (24 atoms, spin-polarised): 71 s (294 k-points) and 2.1 min (630 k-points) on 16 vCPUs (AMD EPYC).", "r²SCAN single point (24 atoms, 294 k-points, spin-polarised): 86 s on 16 vCPUs (AMD EPYC).", "Together these used 76 vCPU-minutes."]}}